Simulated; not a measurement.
{"formula": "Y4SnPSe2", "space_group": "P2/m", "property": "electric field gradients and quadrupole couplings", "method": {"name": "r²SCAN+rVV10", "program": "dft", "known_error": "In our tests on 74 crystals, 83 quadrupole couplings of various elements lay typically 10% from the measured ones, and within 25% four times in five, though small ones can be far off."}, "notes": ["The gradients are for atoms at rest. Vzz is the tensor's principal value of largest size. A site's number counts its element's sites in the structure's order.", "Spin–orbit coupling is left out, which can move the gradients at and beside Sn. In our tests it moved some heavy elements' by next to nothing, and Bi's in Bi₂Se₃ by over half."], "caution": "Some of these results are doubtful; see the notes after them.", "structure": {"cell": {"a": 7.177, "b": 4.128, "c": 7.193, "beta": 109.4}, "sites": [["Y", "2m", 0.2372, 0, 0.7362], ["Y", "2n", 0.2467, 0.5, 0.2593], ["Sn", "1a", 0, 0, 0], ["P", "1f", 0, 0.5, 0.5], ["Se", "1e", 0.5, 0.5, 0], ["Se", "1g", 0.5, 0, 0.5]], "relaxed_in": "r²SCAN+rVV10", "starting_structure": "a calculated one from the Alexandria database"}, "values": {"sites": {"Y1": {"Vzz_1e21_V_per_m2": -1.98, "asymmetry": 0.28}, "Y2": {"Vzz_1e21_V_per_m2": 2.24, "asymmetry": 0.42}, "Sn": {"Vzz_1e21_V_per_m2": 1.17, "asymmetry": 0.77}, "P": {"Vzz_1e21_V_per_m2": 0.92, "asymmetry": 0.62, "Vzz_axis": "at 58° to its shortest bond (to Y)"}, "Se1": {"Vzz_1e21_V_per_m2": -3.34, "asymmetry": 0.92}, "Se2": {"Vzz_1e21_V_per_m2": -2.94, "asymmetry": 0.26}}}, "ground_state": {"method": "r²SCAN+rVV10", "program": "dft", "energy_above_hull_meV_per_atom": 44, "magnetic_order": "none"}, "notes_on_the_results": {"notes": ["By Löwdin's projections, P's p orbital along the axis of Vzz holds 1.37 electrons, and the two across it 1.37 each on average. These counts move charge from anions to cations, so they compare only between sites with like neighbours, and to about 0.03 electron. In our tests an imbalance of under 0.2 electron followed the gradient poorly.", "At Y1, Y2, Sn, Se1 and Se2, a coarser mesh of k-points may change the gradient by up to a quarter, or by 0.04 × 10²¹ V/m² where it is small.", "Where the asymmetry is near 1, Vzz's sign and axis say little."]}, "run_times": {"this_property": ["r²SCAN+rVV10 single point with electric field gradients, 2 runs (8 atoms): 19 s (972 k-points) and 31 s (1,920 k-points) on 16 vCPUs (AMD EPYC).", "r²SCAN+rVV10 single point (8 atoms, 420 k-points): 17 s on 16 vCPUs (AMD EPYC).", "Together these used 18 vCPU-minutes."]}}